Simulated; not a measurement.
{"formula": "Li2MnSbSe4", "space_group": "P2/m", "property": "band gap", "method": {"name": "HSE06, without phonons or spin–orbit coupling", "program": "dft", "known_error": "In our tests HSE06 left no gap in two magnets that are measured to have one of about 1 eV or more."}, "notes": ["The calculation keeps the crystal's symmetry, so it could miss a gap that needs orbitals or charges to order, or atoms to pair.", "The remaining notes are on the crystal's structure and ground state.", "A non-collinear magnetic order, of which none was calculated, may be lower.", "Without a U, r²SCAN can turn an insulating sulfide or selenide with moments into a metal, as r²SCAN did GaV₄S₈ in our tests, though most such metals had no gap in HSE06 either.", "r²SCAN can give a metal moments that are too large, or that the real one lacks, and can choose the wrong order."], "values": {"band_gap_eV": 0.0}, "structure": {"cell": {"a": 6.787, "b": 3.852, "c": 6.858, "beta": 109.87}, "sites": [["Li", "1a", 0, 0, 0], ["Li", "1e", 0.5, 0.5, 0], ["Mn", "1f", 0, 0.5, 0.5], ["Sb", "1g", 0.5, 0, 0.5], ["Se", "2m", 0.2314, 0, 0.7321], ["Se", "2n", 0.2413, 0.5, 0.2424]], "relaxed_in": "r²SCAN", "starting_structure": "a calculated one from the Alexandria database"}, "ground_state": {"method": "r²SCAN", "program": "dft", "energy_above_hull_meV_per_atom": 33, "band_gap_eV": 0.0, "band_gap_with_spin_orbit_eV": 0.0, "magnetic_order": "ferromagnetic"}, "notes_on_the_results": {"notes": ["Neither spin has a gap at the Fermi level in HSE06."]}, "run_times": {"this_property": ["HSE06 single point with band energies, 2 runs (8 atoms, 96 k-points, bands at 8 k-points, spin-polarised): 59 to 75 s each on 16 vCPUs (Intel Xeon).", "PBEsol+U single point, 2 runs (8 atoms, 16 k-points, spin-polarised): 6 s each on 4 vCPUs (Intel Xeon).", "PBEsol+U search for the lowest filling of the orbitals (8 atoms, 16 k-points, spin-polarised, light settings): 7 s on 4 vCPUs (Intel Xeon).", "Together these used 37 vCPU-minutes."]}}